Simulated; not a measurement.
{"formula": "BaSrCuGeSi2", "space_group": "Fmmm", "property": "electric field gradients and quadrupole couplings", "method": {"name": "r²SCAN", "program": "dft", "known_error": "In our tests on 74 crystals, 83 quadrupole couplings of various elements lay typically 10% from the measured ones, and within 25% four times in five, though small ones can be far off."}, "notes": ["The gradients are for atoms at rest. Vzz is the tensor's principal value of largest size. A coupling is the size of eQVzz/h, for the isotope's tabulated quadrupole moment Q (Stone, IAEA, INDC(NDS)-0833, 2021)."], "caution": "Some of these results are doubtful; see the notes after them.", "structure": {"cell": {"a": 8.327, "b": 9.656, "c": 14.581}, "sites": [["Ba", "8f", 0.25, 0.25, 0.25], ["Sr", "8h", 0, 0.2425, 0], ["Cu", "8i", 0, 0, 0.3396], ["Ge", "8i", 0, 0, 0.165], ["Si", "16n", 0.243, 0, 0.419]], "relaxed_in": "r²SCAN", "starting_structure": "a calculated one from the Open Quantum Materials Database"}, "values": {"sites": {"Ba": {"Vzz_1e21_V_per_m2": 6.08, "asymmetry": 0.64, "isotope": "137Ba", "quadrupole_coupling_size_MHz": 34.7, "highest_NQR_line_MHz": 18.5}, "Sr": {"Vzz_1e21_V_per_m2": -1.48, "asymmetry": 0.19, "isotope": "87Sr", "quadrupole_coupling_size_MHz": 10.9, "highest_NQR_line_MHz": 1.81}, "Cu": {"Vzz_1e21_V_per_m2": 5.97, "asymmetry": 0.41, "Vzz_axis": "along b", "isotope": "63Cu", "quadrupole_coupling_size_MHz": 31.7, "highest_NQR_line_MHz": 16.3}, "Ge": {"Vzz_1e21_V_per_m2": 5.67, "asymmetry": 0.85, "isotope": "73Ge", "quadrupole_coupling_size_MHz": 26.9, "highest_NQR_line_MHz": 4.2}, "Si": {"Vzz_1e21_V_per_m2": 2.17, "asymmetry": 0.9}}}, "ground_state": {"method": "r²SCAN", "program": "dft", "energy_above_hull_meV_per_atom": 19, "magnetic_order": "none"}, "notes_on_the_results": {"notes": ["By Löwdin's projections, Cu's d orbitals hold 9.73 electrons, and dxy + dx²−y² − (dxz + dyz)/2 − dz² is −0.04, with z along the axis of Vzz. These counts move charge from anions to cations, so they compare only between sites with like neighbours, and to about 0.03 electron. A positive imbalance makes Vzz more positive, but uneven p orbitals, which aren't counted, often outweigh it.", "At Ba, Sr, Ge and Si, a coarser mesh of k-points may change the gradient by up to a quarter, or by 0.04 × 10²¹ V/m² where it is small.", "Where the asymmetry is near 1, Vzz's sign and axis say little."]}, "run_times": {"this_property": ["r²SCAN single point with electric field gradients (12 atoms, 720 k-points): 16 s on 16 vCPUs (AMD EPYC).", "r²SCAN single point with electric field gradients (12 atoms, 288 k-points): 34 s on 4 vCPUs (AMD EPYC).", "r²SCAN single point (12 atoms, 288 k-points): 45 s on 4 vCPUs (AMD EPYC).", "Together these used 9.5 vCPU-minutes."]}}